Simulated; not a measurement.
{"formula": "AlCr4Se8", "space_group": "F-43m", "property": "Bader charges", "method": {"name": "r²SCAN, with Bader's analysis of the density", "program": "our DFT code", "known_error": "In our tests on over 100 crystals, our DFT code's and VASP's mean charges of an element differed by 0.01 e in the median, and by about 0.3 e at most, in perchlorates, where our DFT code's match a calculation with all the electrons."}, "notes": ["Sites are numbered by element in the order of the structure's list, and are given only where an element's atoms differ by 0.05 e or more.", "A Bader charge is not an oxidation state: in a salt it's usually smaller, and in an alloy it also counts how the atoms share the space.", "Our own script averages the atoms' charges, and gives any maximum of the density on a bond between two like atoms of a non-metal or metalloid to those atoms.", "Electrons between the atoms, as in an electride, count as an atom's unless the density has a maximum there.", "The remaining notes are on the crystal's structure and ground state.", "Without a U, r²SCAN can turn an insulating sulfide or selenide with moments into a metal, as r²SCAN did GaV₄S₈ in our tests, though most such metals had no gap in HSE06 either.", "r²SCAN can give a metal moments that are too large, or that the real one lacks, and can choose the wrong order."], "values": {"mean_charges_e": {"Al": 2.21, "Cr": 1.25, "Se": -0.9}, "charges_of_unlike_sites_e": {"Se1": -1.09, "Se2": -0.71}, "mean_basin_volumes_Å3": {"Al": 6.7, "Cr": 10.6, "Se": 29.1}}, "structure": {"cell": {"a": 10.41}, "sites": [["Al", "4a", 0, 0, 0], ["Cr", "16e", 0.3824, 0.3824, 0.3824], ["Se", "16e", 0.1334, 0.1334, 0.1334], ["Se", "16e", 0.6201, 0.6201, 0.6201]], "relaxed_in": "r²SCAN", "starting_structure": "a calculated one, made by putting other elements into a structure from the Materials Project or the Crystallography Open Database and relaxing it with the learned potential PET-OMat"}, "ground_state": {"method": "r²SCAN", "program": "our DFT code", "energy_above_hull_meV_per_atom": 11, "magnetic_order": "ferromagnetic"}, "notes_on_the_results": {"notes": ["The remaining notes are on the crystal's structure and ground state.", "The ground state's Fermi level lies about 0.1 eV below a gap of about 0.7 eV, with 1 hole between them for every 13 atoms."]}, "run_times": {"this_property": ["Our DFT code, r²SCAN single point with Bader charges (13 atoms, 8×8×8 k-mesh, spin-polarised): 40 s on 16 vCPUs (AMD EPYC)."]}}